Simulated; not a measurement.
{"formula": "Bi2CuSbO6", "space_group": "P2_1/c", "property": "point defect", "of": {"defect": "interstitial H"}, "method": {"name": "HSE06 supercell at one k-point, with the atoms held where r²SCAN left them after a search in PBEsol, and corrected for its size", "program": "VASP 6.6.1, with our DFT code for the band gap and the permittivities, and pydefect 0.10.1 for the correction", "known_error": "Hydrogen's levels were 0.09 eV from measured ones on average in eight semiconductors."}, "notes": ["Charges from +1 to −1 were calculated, in a supercell of 80 atoms whose images lie 11.1 Å apart. There, at one mean-value k-point, away from Γ, VASP relaxed twelve defect structures with PBEsol, and then, with r²SCAN, the best at each charge that the defect held. A relaxation stops, often at its first step in the second functional, once it is predicted to gain under 4 meV more in the first or 8 meV in the second, and that gain is counted. One that runs out of steps may have up to 50 meV left. The size correction (after Kumagai and Oba) uses a static permittivity of 26 to 196 by axis.", "Only its likeliest places were calculated, so a lower one may have been missed. Only the nearest neighbours are listed, so longer bonds may be left out.", "In such a compound of Bi, HSE06's gap may be too wide as well as too narrow, and the levels' depths err with it.", "The remaining notes are on the crystal's structure and ground state.", "r²SCAN binds monovalent Cu in oxides too weakly against divalent Cu and the metal, by about 0.1 eV for each Cu atom in our test against measurement. So it makes Cu₂O unstable against CuO and Cu, though the real one is stable.", "r²SCAN puts Cu's and Ag's filled d levels too high, so such a compound's gap is typically 0.8 to 1.5 eV too narrow, and can close.", "With spin–orbit coupling a gap in r²SCAN is usually too narrow, so it needn't be nearer the real one than the gap without."], "values": {"host_band_gap_eV": 2.88, "stable_charges": [1, -1], "transition_levels": [{"charges": "+1/-1", "above_valence_band_eV": 2.14, "below_conduction_band_eV": 0.74}]}, "structure": {"cell": {"a": 5.828, "b": 6.482, "c": 9.003, "beta": 126.53}, "sites": [["Bi", "4e", 0.257, 0.0576, 0.756], ["Cu", "2a", 0, 0, 0], ["Sb", "2d", 0.5, 0, 0.5], ["O", "4e", 0.1549, 0.1194, 0.4582], ["O", "4e", 0.3316, 0.7179, 0.4405], ["O", "4e", 0.362, 0.0478, 0.2347]], "relaxed_in": "r²SCAN", "starting_structure": "a calculated one from the Alexandria database"}, "ground_state": {"method": "r²SCAN", "program": "our DFT code", "energy_above_hull_meV_per_atom": 99, "magnetic_order": "none"}, "notes_on_the_results": {"notes": ["VASP then ran HSE06 on three of the defect's structures and on the perfect cell, with the atoms held. Those are the states that were stable in r²SCAN or might become so, and the hybrid hasn't tested any other charge. The valence-band top is the perfect cell's highest level, moved by r²SCAN's step from its k-point to the true top, and the gap of 2.9 eV is HSE06's by our DFT code. These values leave out spin–orbit coupling, which narrows the ground state's gap by 0.37 eV.", "As the Fermi level rises through the gap, the defect's charge goes from +1 to −1. (+1/−1) lies 2.14 eV above the valence-band top and 0.74 eV below the conduction-band bottom. It takes more than one electron at once (negative U), and there the charge 0 lies 0.44 eV higher.", "Counting from the valence-band top, the study from r²SCAN's energies, in the same gap, has (+1/−1) at 2.11 eV.", "At a charge of +1, it has 1 O at 1.00 Å. At a charge of −1, it has 1 Bi at 1.84 Å and 1 Cu at 1.92 Å."]}, "run_times": {"this_property": ["Our DFT code, r²SCAN single point (20 atoms, 36 k-points): 15 s on 4 vCPUs (AMD EPYC).", "Our DFT code, HSE06 single point with band energies (20 atoms, 36 k-points, bands at 4 k-points): 81 s on 16 vCPUs (AMD EPYC).", "Our DFT code, r²SCAN single point with band energies (20 atoms, 80 k-points, bands at 4 k-points): 35 s on 4 vCPUs (Intel Xeon).", "Our DFT code, r²SCAN DFPT Γ-point phonons, permittivity and Born charges with their ground state (20 atoms, 54 k-points, further k-points of its own for the field's response): 2.1 min on 16 vCPUs (Intel Xeon).", "Our DFT code, r²SCAN DFPT Γ-point phonons with their ground state (20 atoms, 224 k-points): 2.3 min on 16 vCPUs (AMD EPYC).", "pydefect, finite-size charge corrections, 21 runs: 2 to 3 s each on 4 vCPUs, summing to 54 s.", "Its runs, timed or not, include those on the perfect crystal, and the semilocal search for the defect's structures."]}}